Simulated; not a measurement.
{"formula": "La3CoBi", "space_group": "Pm-3m", "property": "relaxed structure and formation energy", "method": {"name": "r²SCAN+rVV10", "program": "our DFT code"}, "notes": ["A learned potential took the relaxation's first steps, and DFT finished it. No distortion of lower symmetry was looked for, except any that an order of spins or orbitals brings, so the crystal may be unstable against one.", "The hull is built from a list of measured and predicted phases of these elements, in the same method. Most of those were relaxed by a learned potential and then loosely by DFT, which in a few left the potential's cell as it was.", "In our tests the cohesive energies of 22 transition metals missed by 0.4 eV per atom on average, and a compound carries its elements' errors in proportion.", "Without spin–orbit coupling, which lowers free atoms of Tl, Pb, Bi and Po, the cohesive energy is too high.", "The states at the Fermi level are averaged over about 0.1 eV.", "r²SCAN puts the magnetic metals Cr, Fe and Co too low in energy beside many of their compounds, so one that has been made can seem unstable, most of all where that element is among its competing phases. In our tests, the formation energies of CoSb, Co₂P, Zr₂Co, HfCo₂, FeGe, FeSi and Cr₃Si lay about 0.1 to 0.2 eV per atom above measured ones, but those of Pt's alloys with Cr or Fe (CrPt₃, FePt, FePt₃ and Fe₃Pt) lay about as far below."], "caution": "Some of these results are doubtful; see the notes after them.", "values": {"formation_energy_eV_per_atom": -0.521, "energy_above_hull_meV_per_atom": 65, "cohesive_energy_eV_per_atom": 4.57, "band_gap_eV": 0.0, "states_at_fermi_level_per_eV_per_atom": 0.64, "unenhanced_sommerfeld_coefficient_mJ_per_K2_per_mol_of_atoms": 1.5, "density_g_per_cm3": 7.72, "volume_Å3_per_atom": 29.44, "magnetic_order": "antiferromagnetic", "kind_of_order_is_decided_in_this_method": true, "net_moment_μB_per_formula_unit": 0.0, "formation_energy_with_spin_orbit_eV_per_atom": -0.504, "band_gap_with_spin_orbit_eV": 0.0, "states_at_fermi_level_with_spin_orbit_per_eV_per_atom": null, "dimensions_of_bonding": 3, "is_polar": false, "nearest_neighbours_Å": {"La–Co": 2.64, "La–Bi": 3.73}, "neighbours": {"La": "2 Co at 2.64 Å (180° apart), 8 La at 3.73 Å and 4 Bi at 3.73 Å", "Co": "6 La at 2.64 Å [octahedron]", "Bi": "12 La at 3.73 Å [cuboctahedron]"}, "lowest_mixture_of_other_formulas": [{"formula": "La5CoBi2", "space_group": "Pbam", "share_of_atoms": 0.8, "formation_energy_eV_per_atom": -0.718, "structure_is_from": "Alexandria"}, {"formula": "LaCo", "space_group": "P6_3/mmc", "share_of_atoms": 0.2, "formation_energy_eV_per_atom": -0.054, "structure_is_from": "our own calculations"}], "energy_above_that_mixture_meV_per_atom": 65}, "structure": {"cell": {"a": 5.28}, "sites": [["La", "3c", 0, 0.5, 0.5], ["Co", "1b", 0.5, 0.5, 0.5], ["Bi", "1a", 0, 0, 0]], "relaxed_in": "r²SCAN+rVV10", "before_relaxation": {"source": "a calculated one from the Alexandria database", "space_group": "Pm-3m", "cell": {"a": 5.34}, "sites": [["La", "3c", 0, 0.5, 0.5], ["Co", "1b", 0.5, 0.5, 0.5], ["Bi", "1a", 0, 0, 0]]}}, "notes_on_the_results": {"notes": ["The values with spin–orbit coupling rest on a further run, with no atom moved and the spins started along c. All the others leave it out. In our tests on six compounds, our DFT code and VASP differed by 0.01 eV per atom on average in the coupling's effect on the formation energy. Its states at the Fermi level have no value with spin–orbit coupling, since the further runs, on their own k-points, don't agree well enough with the ground state.", "The formation energy is relative to double hcp La, ferromagnetic fcc Co (lower in r²SCAN+rVV10 than its usual form) and rhombohedral Bi.", "Another structure of this formula, one built by analogy with a form of La₃CoSb, in space group Pnma, lies 64 meV per atom below the crystal. That structure has a formation energy of −0.585 eV per atom and 30.1 Å³ per atom, and is listed with 20 atoms in its primitive cell. On its own mesh of k-points, that structure's gap is zero in r²SCAN+rVV10.", "DFT often gives a metal weak moments that the real one lacks, so this one's may not be real."], "on_the_method": {"known_error": "On compounds with a large volume per atom in our tests, it missed measured formation enthalpies by 0.06 eV per atom and volumes by 1.7% on average. Its competing phases and elements may have used any of our builds. Put on one zero, their energies agreed within 0.13 meV per atom in nine of ten, but about one magnetic run in fifty ended in another state."}}, "run_times": {"relaxation_and_ground_state": ["The learned potential PET-OMat, first guess at the structure, which DFT may not use (5 atoms): 5 s on 4 vCPUs (AMD EPYC).", "Our DFT code, r²SCAN+rVV10 single point, 10 runs: from 5 s (5 atoms, 256 k-points, light settings) to 35 s (10 atoms, 128 k-points, spin-polarised, light settings) on 4 vCPUs (Intel Xeon), summing to 2.5 min.", "Our DFT code, r²SCAN+rVV10 single point (10 atoms, 7×7×7 k-mesh, spin-polarised): 9 s on 16 vCPUs (Intel Xeon).", "Our DFT code, r²SCAN+rVV10 relaxation, 2 runs (5 atoms, 256 k-points, spin-polarised, 4 steps): 14 to 16 s each on 4 vCPUs (Intel Xeon).", "Our DFT code, r²SCAN+rVV10 single point with band energies (10 atoms, 7×7×7 k-mesh, bands at 47 k-points, spin-polarised): 14 s on 16 vCPUs (Intel Xeon).", "Our DFT code, r²SCAN+rVV10 single point with density of states, 2 runs (10 atoms, 4×4×4 k-mesh, 8×8×8 k-mesh for the density of states, spin-polarised): 12 to 18 s each on 16 vCPUs (Intel Xeon).", "Our DFT code, r²SCAN+rVV10+SOC single point with density of states (10 atoms, 4×4×4 k-mesh, 8×8×8 k-mesh for the density of states): 1.8 min on 16 vCPUs (Intel Xeon).", "Together these used 55 vCPU-minutes."]}}